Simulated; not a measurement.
{"formula": "YNb2Ru3", "space_group": "P4/mmm", "property": "magnetic moments under pressure", "method": {"name": "r²SCAN, from cells of slightly less and more volume with the shape and atoms relaxed, at 0 K", "program": "dft", "known_error": "In our tests of r²SCAN on three strongly magnetic metals, the net moment's fall with pressure was within 12% of the measured one in two of them, but three times too small in YFe₂, and in 29 crystals whose d ln m/d ln V was 1 or more, another meta-GGA found no magnetic order in half, and typically differed by a factor of two in the rest."}, "caution": "Some of these results are doubtful; see the notes after them.", "values": {"log_moment_slope_with_log_volume": null, "hydrostatic_bulk_modulus_GPa": 174}, "structure": {"cell": {"a": 3.167, "c": 10.338}, "sites": [["Y", "1a", 0, 0, 0], ["Nb", "2g", 0, 0, 0.3411], ["Ru", "1d", 0.5, 0.5, 0.5], ["Ru", "2h", 0.5, 0.5, 0.2056]], "relaxed_in": "r²SCAN", "starting_structure": "a calculated one from the Alexandria database"}, "ground_state": {"method": "r²SCAN", "program": "dft", "energy_above_hull_meV_per_atom": 5, "magnetic_order": "antiferromagnetic"}, "notes_on_the_results": {"notes": ["With 2% less and more volume (steps of 0.02 in ln V), and the shape and atoms relaxed, in the same magnetic order, the pressure changes by +3.63 and −3.35 GPa, which is a bulk modulus of 174 GPa. Each 1% of volume changes a by 0.33% and c by 0.35%.", "The integral of the spin density's size, which is 0.17 μB per atom, changes by −1.98% when squeezed and by +0.65% when stretched. Those make no single slope, as where the spin state changes. The squeezed side alone gives a d ln m/d ln V of 0.99 and the stretched side 0.33, and neither counts as a result.", "Its elastic constants didn't settle whether the structure is mechanically stable, and these results are for it with its symmetry kept.", "The remaining notes are on the crystal's structure and ground state.", "DFT often gives a metal weak moments that the real one lacks, so this one's may not be real."]}, "run_times": {"this_property": ["r²SCAN relaxation in a fixed cell, 7 runs (12 atoms, 484 k-points, spin-polarised): from 14 s (1 step) to 44 s (4 steps) on 16 vCPUs (AMD EPYC), summing to 3.0 min."]}}